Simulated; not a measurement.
{"formula": "SrRh4Si3", "space_group": "P4/mmm", "property": "plasma frequency and Fermi velocity", "method": {"name": "r²SCAN", "program": "The DFT code and BoltzTraP2 26.3.1", "known_error": "In our tests on 28 metals, its plasma frequencies missed the measured ones by 13% in the median and were mostly too high, most of all in the magnets Fe and FeSn, at 1.7 and 2.6 times the measured."}, "notes": ["BoltzTraP2 interpolated the bands from 160 irreducible k-points. The sums over the Fermi surface are at 300 K, without spin–orbit coupling. The plasma frequency is Drude's, unscreened. All electrons are taken to have one mean free path λ, which isn't calculated. Correlations that make electrons heavier are left out."], "values": {"plasma_frequency_eV": 4.26, "rms_fermi_velocity_1e5_m_per_s": 5.84, "resistivity_times_mean_free_path_1e-16_ohm_m2": 16.6, "lowest_plasma_frequency_eV": 4.24, "highest_plasma_frequency_eV": 4.32, "resistivity_times_mean_free_path_along_best_axis_1e-16_ohm_m2": 15.9, "resistivity_times_mean_free_path_along_worst_axis_1e-16_ohm_m2": 17.0}, "structure": {"cell": {"a": 4.05, "c": 8.101}, "sites": [["Sr", "1a", 0, 0, 0], ["Rh", "4i", 0, 0.5, 0.327], ["Si", "1b", 0, 0, 0.5], ["Si", "2h", 0.5, 0.5, 0.1839]], "relaxed_in": "r²SCAN", "starting_structure": "a calculated one from the Alexandria database"}, "ground_state": {"method": "r²SCAN", "program": "dft", "energy_above_hull_meV_per_atom": 28, "magnetic_order": "none"}, "notes_on_the_results": {"notes": ["The plasma frequency is 4.24 eV in the ab plane and 4.32 along c, with a root mean square of 4.26. On their own k-mesh, these sums have 0.34 states per eV and atom at the Fermi level.", "The resistivity times λ is 17.0 × 10⁻¹⁶ Ω m² in the ab plane and 15.9 along c, with a harmonic mean of 16.6."]}, "run_times": {"this_property": ["r²SCAN single point with band energies, 2 runs (8 atoms, 384 k-points): 9 s (bands at 65 k-points) and 23 s (bands at 160 k-points) on 4 vCPUs (Intel Xeon).", "r²SCAN single point with band energies (8 atoms, 384 k-points, bands at 320 k-points): 12 s on 16 vCPUs (AMD EPYC).", "BoltzTraP2, band interpolation and Boltzmann transport, 2 runs (8 atoms, 6 bands): 7 s (160 irreducible k-points) and 8 s (65 irreducible k-points) on 4 vCPUs (AMD EPYC).", "Together these used 6.3 vCPU-minutes."]}}